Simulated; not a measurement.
{"formula": "Fe3GaAl2", "space_group": "Pmmm", "property": "magnetic ground state among collinear orders", "method": {"name": "r²SCAN", "program": "dft", "known_error": "On metals of V to Ni other than oxides and halides in our tests, it told rightly whether a magnet has a net moment or is an antiferromagnet in 82 of 96, made strong magnets' net moments 14% too large on average, and gave moments to 13 of 22 that have no magnetic order. Its competing phases and elements may have used one too. Put on one zero, their energies agreed within 0.13 meV per atom in nine of ten, but about one magnetic run in fifty ended in another state."}, "notes": ["The moments are spins alone, and a site's is that within a sphere whose radius is about 0.4 of its atom's shortest bond.", "A label such as Fe1 counts that element's sites, in the structure's order.", "r²SCAN puts the magnetic metals Cr, Fe and Co too low in energy beside many of their compounds, so one that has been made can seem unstable, most of all where that element is among its competing phases.", "r²SCAN can give a metal moments that are too large, or that the real one lacks, and can choose the wrong order."], "caution": "Some of these results are doubtful; see the notes after them.", "structure": {"cell": {"a": 2.735, "b": 3.383, "c": 8.187}, "sites": [["Fe", "1a", 0, 0, 0], ["Fe", "2q", 0, 0, 0.3342], ["Ga", "1h", 0.5, 0.5, 0.5], ["Al", "2t", 0.5, 0.5, 0.1663]], "relaxed_in": "r²SCAN", "starting_structure": "a calculated one from the Alexandria database"}, "values": {"magnetic_order": "antiferromagnetic", "kind_of_order_is_decided_in_this_method": true, "net_moment_μB_per_formula_unit": 0.0, "site_moments_μB": {"Fe1": [2.19, -2.19], "Fe2": [2.3, -2.3]}, "list_of_orders": [{"order": "spins opposed in none of the Fe2–Fe2 pairs at 2.72 Å, none of the Fe1–Fe2 pairs at 2.74 Å and all of the Fe1–Fe1 pairs at 3.08 Å", "energy_meV_per_magnetic_atom": -110}, {"order": "parallel spins", "energy_meV_per_magnetic_atom": 0}, {"order": "the ground state's order (spins opposed in all of the Fe2–Fe2 pairs at 2.72 Å, all of the Fe1–Fe2 pairs at 2.74 Å and half of the Fe1–Fe1 pairs at 3.08 Å)", "energy_meV_per_magnetic_atom": 19.9}]}, "ground_state": {"method": "r²SCAN", "program": "dft", "energy_above_hull_meV_per_atom": 47}, "notes_on_the_results": {"notes": ["By their coarse meshes of k-points, the list's energies can be several meV off.", "The crystal's relaxation began in space group P4/mmm with 6 atoms in the primitive cell, and didn't keep that symmetry.", "Spins are opposed in all of the Fe2–Fe2 pairs at 2.72 Å and in all of the Fe1–Fe1 pairs at 2.74 Å.", "This is the lowest state found from 26 collinear starts. The list's distances and energies, per Fe, are from rougher runs with fewer k-points, on one structure from earlier in the search, far from the final one. With the two compared states relaxed and with the full k-points, this state lies 158 meV per Fe below parallel spins. The order that is lowest in the list ends 45 meV per Fe above this one. The list leaves out further states, from +21 up.", "This order ends lower than in the list, after a relaxation that strains the crystal by up to 11.8%.", "A start with parallel spins that is relaxed from this order's structure ends 43 meV per Fe above it. So the larger difference holds a change of structure, and isn't only a coupling of the spins."]}}